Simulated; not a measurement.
{"formula": "SiP2", "space_group": "Pbam", "property": "point defect", "of": {"defect": "S on P's site", "site": ["P", "4h", 0.0422, 0.8849, 0.5]}, "method": {"name": "r²SCAN+rVV10 supercell at one k-point, searched from several starting structures in PBEsol, corrected for its size, and set against HSE06's band edges", "program": "VASP 6.6.1, with our DFT code for the band edges and the permittivity, and pydefect 0.10.1 for the correction", "known_error": "Twenty donors' levels were 0.15 eV from measured ones on average, but the seven deeper than 0.1 eV were 0.4 off and the worst 1.4; formation energies were 0.5 eV off for Schottky and Frenkel pairs, nearly all in halides, and a like calculation of neutral oxygen vacancies was 0.8 eV off."}, "notes": ["Charges from +1 to −1 were calculated, in a supercell of 72 atoms whose images lie 9.9 Å apart. There, at one mean-value k-point, away from Γ, VASP relaxed twelve defect structures with PBEsol, and then, with r²SCAN+rVV10, the best at each charge that the defect held. A relaxation stops, often at its first step in the second functional, once it is predicted to gain under 4 meV more in the first or 8 meV in the second, and that gain is counted. One that runs out of steps may have up to 50 meV left. The size correction (after Kumagai and Oba) uses a static permittivity of 7.4 to 10.9 by axis. Of three sites it is on the one that is lowest at a charge of +1, by 0.02 and 0.56 eV in PBEsol. Its other charges were started only there, and on another site its levels may differ. Of the four sites that P has, only three were calculated.", "Only the nearest neighbours are listed, so longer bonds may be left out.", "The remaining notes are on the crystal's structure and ground state.", "The gap in r²SCAN+rVV10 is typically 20 to 30% too narrow, by our tests."], "caution": "Some of these results are doubtful; see the notes after them.", "structure": {"cell": {"a": 9.917, "b": 14.535, "c": 3.439}, "sites": [["Si", "4g", 0.093, 0.1505, 0], ["Si", "4h", 0.1895, 0.7661, 0.5], ["P", "4g", 0.1709, 0.2959, 0], ["P", "4g", 0.2277, 0.5529, 0], ["P", "4h", 0.0422, 0.8849, 0.5], ["P", "4h", 0.1109, 0.6145, 0.5]], "relaxed_in": "r²SCAN+rVV10", "starting_structure": "a calculated one from the Materials Project"}, "values": {"host_band_gap_eV": 1.88, "stable_charges": [1, 0], "transition_levels": [{"charges": "+1/0", "above_valence_band_eV": 1.82, "below_conduction_band_eV": 0.05, "kind": "shallow donor"}], "formation_energy_with_fermi_level_at_valence_band_top_eV": {"+1": -0.04, "0": 1.79}, "formation_energy_with_fermi_level_in_mid_gap_eV": 0.9, "growth_for_these_energies": {"favours_the_defect": "most", "chemical_potentials_from_elements_at_0_K_eV": {"S": -0.91, "P": 0.0}, "in_equilibrium_with": ["solid SiS₂ from the Materials Project"]}}, "ground_state": {"method": "r²SCAN+rVV10", "program": "our DFT code", "energy_above_hull_meV_per_atom": 23, "magnetic_order": "none"}, "notes_on_the_results": {"notes": ["Aligned by the mean electrostatic potential, HSE06's valence-band top lies 0.30 eV below r²SCAN+rVV10's, and its conduction-band bottom 0.17 eV above r²SCAN+rVV10's, whose gap is 1.41 eV with the supercell's settings. Unless it is said below, a deep level stays put while those edges move, so its depth changes by that edge's shift.", "The level (+1/0) is shallow: no deeper state of its electron was found by a search that began in PBEsol, and a hydrogen-like model with a calculated band mass of 0.33 free-electron masses binds it by roughly 0.054 eV.", "At a charge of +1, it has 3 Si at 2.26 Å, where P had 3 Si at 2.25 Å.", "With the Fermi level at the valence-band top, the formation energy is 3.88 eV at a charge of −1. By these runs that charge is never stable, and in a larger cell the defect may not keep it.", "With the Fermi level less than 0.04 eV above the valence-band top its energy is below zero, so it would form until it had pushed the Fermi level back.", "The remaining notes are on the crystal's structure and ground state.", "The crystal lies 23 meV per atom above another structure of this formula, a measured one (COD 8104412) in space group Pa-3, whose strongest bonds, judged by their lengths, form a three-dimensional network."]}, "run_times": {"this_property": ["Our DFT code, r²SCAN single point (24 atoms, 20 k-points): 10 s on 4 vCPUs (AMD EPYC).", "Our DFT code, r²SCAN single point (24 atoms, 84 k-points): 7 s on 16 vCPUs (AMD EPYC).", "Our DFT code, r²SCAN single point with band energies, 2 runs (24 atoms, 20 k-points): 8 s (bands at 24 k-points) and 10 s (bands at 43 k-points) on 16 vCPUs (AMD EPYC).", "Our DFT code, r²SCAN single point with band energies, 2 runs (24 atoms): 11 s (20 k-points, bands at 7 k-points) and 17 s (42 k-points, bands at 4 k-points) on 4 vCPUs.", "Our DFT code, HSE06 single point with band energies (24 atoms, 32 k-points, bands at 4 k-points): 3.3 min on 32 vCPUs (Intel Xeon).", "Our DFT code, r²SCAN DFPT Γ-point phonons, permittivity and Born charges with their ground state (24 atoms, 60 k-points, further k-points of its own for the field's response): 89 s on 16 vCPUs (AMD EPYC).", "pydefect, finite-size charge corrections, 12 runs: 2 to 3 s each on 4 vCPUs (AMD EPYC), summing to 25 s.", "Its runs, timed or not, include those on the perfect crystal, and any on an element, but not those behind its hull of competing phases."]}}